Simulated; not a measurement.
{"formula": "Mg2ZnSeS2", "space_group": "Cmc2_1", "property": "Raman spectrum", "method": {"name": "harmonic modes at Γ, from force constants, Born charges and Raman tensors by perturbation theory in r²SCAN, with Placzek's formula for a powder's areas at 532 nm and 300 K, off resonance", "program": "The DFT code, with our own scripts for the modes, their symmetries and their areas", "known_error": "In our tests on 40 insulators, half of 110 measured Raman lines were met within 1.4%, and nine in ten within 7%; the line of largest area was the one that is measured strongest in 8 of 10 crystals (whose spectra we took from memory), and no efficiency was set against a measured one."}, "notes": ["Strongest means of largest area. Widths aren't calculated, and a narrow line may stand taller.", "Only a few kinds of bond are examined in naming a mode's motion, so it may also stretch others.", "Stability away from Γ wasn't calculated.", "The remaining notes are on the crystal's structure and ground state.", "The gap in r²SCAN is typically 20 to 30% too narrow, by our tests."], "caution": "Some of these results are doubtful; see the notes after them.", "values": {"lines_allowed_by_symmetry": 33, "strongest_line_cm-1": 280, "strongest_line_percent_of_area": 19, "strongest_line_efficiency_1e-9_per_cm_per_sr": 16, "total_efficiency_1e-9_per_cm_per_sr": 86, "lines": [{"frequency_cm-1": 70, "symmetry": "A2", "area_percent_of_strongest": 2, "kinetic_energy_and_motion": "Se 36%, Zn 26%, S 19%"}, {"frequency_cm-1": 70, "symmetry": "A1", "area_percent_of_strongest": 28, "kinetic_energy_and_motion": "Zn 37%, Se 33%, S 17%"}, {"frequency_cm-1": 100, "symmetry": "B2", "area_percent_of_strongest": 4, "kinetic_energy_and_motion": "Zn 55%, Se 34%"}, {"frequency_cm-1": 110, "symmetry": "A1", "area_percent_of_strongest": 39, "kinetic_energy_and_motion": "Zn 31%, S 29%, Mg 28%"}, {"frequency_cm-1": 112, "symmetry": "A2", "area_percent_of_strongest": 51, "kinetic_energy_and_motion": "Zn 42%, Se 33%"}, {"frequency_cm-1": 122, "symmetry": "B1", "area_percent_of_strongest": 8, "kinetic_energy_and_motion": "Zn 39%, Se 33%, Mg 17%"}, {"frequency_cm-1": 123, "symmetry": "B2", "area_percent_of_strongest": 22, "kinetic_energy_and_motion": "S 35%, Mg 32%, Zn 20%"}, {"frequency_cm-1": 142, "symmetry": "A2", "area_percent_of_strongest": "<1", "kinetic_energy_and_motion": "Mg 48%, S 47%"}, {"frequency_cm-1": 152, "symmetry": "A1", "area_percent_of_strongest": 24, "kinetic_energy_and_motion": "Mg 38%, S 36%, Zn 24%"}, {"frequency_cm-1": 153, "symmetry": "B1", "area_percent_of_strongest": "<1", "kinetic_energy_and_motion": "Mg 47%, S 45%"}, {"frequency_cm-1": 176, "symmetry": "A1", "area_percent_of_strongest": 78, "kinetic_energy_and_motion": "Se 52%, Zn 36%"}, {"frequency_cm-1": 192, "symmetry": "B2", "area_percent_of_strongest": "<1", "kinetic_energy_and_motion": "Se 44%, Zn 40%"}, {"frequency_cm-1": 201, "symmetry": "B2", "area_percent_of_strongest": 11, "kinetic_energy_and_motion": "Se 54%, Zn 43%"}, {"frequency_cm-1": 205, "symmetry": "A1", "area_percent_of_strongest": 21, "kinetic_energy_and_motion": "Se 60%, Zn 36%"}, {"frequency_cm-1": 205, "symmetry": "B1", "area_percent_of_strongest": 2, "kinetic_energy_and_motion": "S 46%, Mg 22%, Se 21%"}, {"frequency_cm-1": 214, "symmetry": "A2", "area_percent_of_strongest": 2, "kinetic_energy_and_motion": "S 55%, Mg 29%"}, {"frequency_cm-1": 247, "symmetry": "B2", "area_percent_of_strongest": 2, "kinetic_energy_and_motion": "S 39%, Mg 34%, Se 21%"}, {"frequency_cm-1": 257, "symmetry": "B2", "area_percent_of_strongest": "<1", "kinetic_energy_and_motion": "S 56%, Mg 32%"}, {"frequency_cm-1": 262, "symmetry": "A2", "area_percent_of_strongest": "<1", "kinetic_energy_and_motion": "S 40%, Mg 28%, Zn 24%; stretches Zn–S"}, {"frequency_cm-1": 271, "symmetry": "B1", "area_percent_of_strongest": 14, "kinetic_energy_and_motion": "Mg 47%, S 33%, Zn 15%; stretches Zn–S"}, {"frequency_cm-1": 280, "symmetry": "A1", "area_percent_of_strongest": 100, "kinetic_energy_and_motion": "Mg 74%"}, {"frequency_cm-1": 291, "symmetry": "A1", "area_percent_of_strongest": 43, "kinetic_energy_and_motion": "S 75%, Mg 18%; stretches Zn–S"}, {"frequency_cm-1": 297, "symmetry": "A2", "area_percent_of_strongest": 7, "kinetic_energy_and_motion": "Mg 55%, S 36%"}, {"frequency_cm-1": 305, "symmetry": "B1", "area_percent_of_strongest": 3, "kinetic_energy_and_motion": "S 52%, Mg 37%; stretches Mg–S"}, {"frequency_cm-1": 312, "symmetry": "B2", "area_percent_of_strongest": 3, "kinetic_energy_and_motion": "Mg 50%, S 48%; stretches Mg–S"}, {"frequency_cm-1": 329, "symmetry": "B1", "area_percent_of_strongest": 7, "kinetic_energy_and_motion": "Mg 63%, S 37%; stretches Mg–S"}, {"frequency_cm-1": 333, "symmetry": "A1", "area_percent_of_strongest": 21, "kinetic_energy_and_motion": "Mg 52%, S 47%; stretches Mg–S"}, {"frequency_cm-1": 333, "symmetry": "A2", "area_percent_of_strongest": 7, "kinetic_energy_and_motion": "Mg 55%, S 44%; stretches Mg–S"}, {"frequency_cm-1": 334, "symmetry": "A2", "area_percent_of_strongest": 5, "kinetic_energy_and_motion": "Mg 53%, S 46%; stretches Mg–S"}, {"frequency_cm-1": 335, "symmetry": "B1", "area_percent_of_strongest": "<1", "kinetic_energy_and_motion": "S 52%, Mg 48%; stretches Mg–S"}, {"frequency_cm-1": 336, "symmetry": "B2", "area_percent_of_strongest": 5, "kinetic_energy_and_motion": "Mg 63%, S 37%; stretches Mg–S"}, {"frequency_cm-1": 341, "symmetry": "A1", "area_percent_of_strongest": 8, "kinetic_energy_and_motion": "S 51%, Mg 49%; stretches Mg–S"}, {"frequency_cm-1": 344, "symmetry": "B2", "area_percent_of_strongest": 21, "kinetic_energy_and_motion": "Mg 54%, S 46%; stretches Mg–S"}], "optical_modes_by_where_symmetry_allows_them": {"Raman": "8A2", "Raman and infrared": "9A1 + 7B1 + 9B2"}, "mean_electronic_permittivity": 4.44}, "structure": {"cell": {"a": 11.991, "b": 6.971, "c": 6.532}, "sites": [["Mg", "8b", 0.1706, 0.1625, 0], ["Zn", "4a", 0, 0.3251, 0.4845], ["Se", "4a", 0, 0.3421, 0.8607], ["S", "8b", 0.163, 0.1692, 0.3759]], "relaxed_in": "r²SCAN", "starting_structure": "a calculated one from the Alexandria database"}, "ground_state": {"method": "r²SCAN", "program": "dft", "energy_above_hull_meV_per_atom": 36, "magnetic_order": "none"}, "notes_on_the_results": {"notes": ["The line at 176 cm⁻¹ is 78% as strong as the strongest, so the calculation's error could make them change places.", "In the vibration at 280 cm⁻¹, with the largest move of an atom taken as 0.1 Å, the first-order changes of length include +0.05 Å for Zn–S (2.35 Å long), +0.01 to +0.03 Å for Mg–S (2.45 to 2.46 Å long) and −0.12 Å for Mg–Se (2.57 Å long).", "Polar modes are given at their transverse frequencies, with only the Raman area that is scattered within about 15 cm⁻¹ of those. Their longitudinal and oblique waves scatter at other frequencies, up to 402 cm⁻¹, and are left out of the lines, the total and the shares."]}, "run_times": {"this_property": ["r²SCAN DFPT Γ-point phonons, permittivity and Born charges with their ground state (12 atoms, 36 k-points, further k-points of its own for the field's response): 39 s on 16 vCPUs (AMD EPYC).", "r²SCAN DFPT Raman tensors and χ⁽²⁾ with their ground state (12 atoms, 3×3×3 k-mesh, 5×5×5 k-mesh for the density and further k-points of its own for the field's response): 2.5 min on 16 vCPUs (AMD EPYC).", "Together these used 50 vCPU-minutes."]}}